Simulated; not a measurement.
{"material": "ZrPt₃ on Ga₂AsSb(001)", "family": "metallic compounds on III–V and II–VI semiconductors", "design": {"semiconductor": "Ga2AsSb", "face": "(001)", "contact": "ZrPt3"}, "name": "ZrPt₃ on Ga₂AsSb(001)", "semiconductor": "Ga2AsSb", "semiconductor_face": "(001)", "contact": "ZrPt3", "contact_structure": "relaxed from COD 1522858", "contact_space_group": "Pm-3m", "spin": "none, so any magnetic order is left out", "terminating_element": null, "segregated_element": null, "method": "Periodic cells of alternating semiconductor and contact, each with two interfaces and its own orientation of the contact, which takes the strain. The learned potential PET-MAD chose each cell's endings and arrangement. Our DFT code then relaxed all but the semiconductor's middle in r²SCAN (PAW, 480 eV). A barrier joins r²SCAN's Fermi level to the bulk's HSE06 band edges through the electrostatic potential in that middle, with spin–orbit coupling in the valence edge. It and the interface energy are means of the cell's two interfaces. The interface energy is against the bulk semiconductor and the strained contact, whose strain energy is the learned potential's, at the chemical potentials given, which are in the middle of any range that is left free, and against the pure element for any added atoms. That with no reservoir has each cell at the potentials that favour it least, of those that the two crystals allow with the difference between the two mixed elements held as given. A relaxation has settled once its forces are under 0.12 eV/Å and the next step promises under 0.03 eV, or once they are under 0.35 eV/Å and two steps have gained under 0.03 eV.", "check_against_measurements": {"summary": "This method failed its comparison with measurements on such contacts. Against 47 published barriers of cleanly laid contacts on III–V crystals, nearly all pure metals and two on an antimony-covered face, it was 0.30 eV off (root mean square), and 0.19 eV too low on average. The difference between two contacts on one crystal was 0.22 eV off, which is worse than the 0.17 eV of predicting none, though the difference between two semiconductors under one metal did beat that. These compounds, the ordered alloys and interface energies are unchecked. So these values are this method's, and aren't known to be a real contact's.", "properties": {}}, "notes": ["arsenic's chemical potential is against its layers as r²SCAN relaxed them, which lie much further apart than in grey arsenic", "every interface is clean and at 0 K; the search lets the outer 3 to 4 Å of each crystal mix, which for a reactive metal can take up most or all of the contact, as that may be only 11 Å thick", "the search is short and can miss the lowest arrangement, and the barriers have no image lowering or band bending", "the k-mesh is shifted to leave out the zone's centre, so states at a band's very edge aren't sampled; a negative barrier means that the Fermi level lies in the band, and its size is rough", "VASP supplied the band edges' small steps from the k-mesh to the true extrema, and the spin–orbit shift", "the two mixed elements' chemical potentials differ as the energies of formation of GaAs and GaSb do, or as nearly as the contact allows", "Ga₂AsSb is an ordered crystal, which stands for the alloy with equal parts", "a parent compound's calculated gap is 0.2 to 0.4 eV too narrow, so this crystal's is probably narrower than the real alloy's"], "caution": "Some of these results are doubtful; see the notes after them.", "electron_barrier_eV": 0.2, "hole_barrier_eV": 0.21, "hse06_band_gap_eV": 0.41, "interface_energy_J_per_m2": 0.75, "interface_energy_with_no_reservoir_J_per_m2": 1.34, "values_are": "means over the cells", "cells_without_a_result": 0, "barrier_standard_error_eV": 0.07, "barrier_standard_error_is": "from the 0.14 eV by which such a contact's cells usually scatter", "chemical_potentials_against_the_elements_eV": {"Ga": -0.2, "As": -0.63, "Sb": -0.2, "Zr": -2.22, "Pt": -0.74}, "cells": [{"contact_face": "(100)", "contact_strains_percent": [3.8, 3.8], "area_angstrom2": 69.7, "formula": "As16Ga36Pt44Sb16Zr12", "electron_barrier_eV": 0.18, "hole_barrier_eV": 0.23, "interface_energy_J_per_m2": 0.42, "k_mesh": [4, 4, 1], "largest_force_eV_per_angstrom": 0.037, "relaxation_settled": true, "thickest_mixed_layer_angstrom": 0.0, "contact_atoms": 56, "contact_atoms_over_3.6_angstrom_from_the_semiconductors": 32, "structure_from_the_learned_potential": {"lattice_angstrom": [[8.351, 0.0, 0.0], [0.0, 8.351, 0.0], [0.017, -0.024, 38.547]], "species": ["Pt", "Pt", "Pt", "Pt", "Zr", "Zr", "Zr", "Zr", "Pt", "Pt", "Pt", "Pt", "Pt", "Pt", "Pt", "Pt", "Ga", "Ga", "Ga", "Ga", "Sb", "Sb", "Sb", "Sb", "Ga", "Ga", "Ga", "Ga", "As", "As", "As", "As", "Ga", "Ga", "Ga", "Ga", "Sb", "Sb", "Sb", "Sb", "Ga", "Ga", "Ga", "Ga", "As", "As", "As", "As", "Ga", "Ga", "Ga", "Ga", "Sb", "Sb", "Sb", "Sb", "Ga", "Ga", "Ga", "Ga", "As", "As", "As", "As", "Ga", "Ga", "Ga", "Ga", "Sb", "Sb", "Sb", "Sb", "Ga", "Ga", "Ga", "Ga", "As", "As", "As", "As", "Ga", "Ga", "Ga", "Ga", "Pt", "Pt", "Pt", "Pt", "Pt", "Pt", "Pt", "Pt", "Zr", "Zr", "Zr", "Zr", "Pt", "Pt", "Pt", "Pt", "Pt", "Pt", "Pt", "Pt", "Pt", "Pt", "Pt", "Pt", "Pt", "Pt", "Pt", "Pt", "Zr", "Zr", "Zr", "Zr", "Pt", "Pt", "Pt", "Pt", "Pt", "Pt", "Pt", "Pt"], "cartesian_positions_angstrom": [[6.254, 6.267, -15.421], [2.077, 6.266, -15.421], [2.076, 2.091, -15.421], [6.254, 2.091, -15.421], [4.164, 4.184, -15.329], [4.165, 0.007, -15.329], [8.341, 4.183, -15.328], [8.34, 0.008, -15.328], [6.254, 4.182, -13.454], [2.079, 0.006, -13.454], [2.079, 4.182, -13.453], [6.254, 0.006, -13.453], [4.165, 2.095, -13.462], [4.165, 6.271, -13.461], [8.341, 6.271, -13.459], [8.341, 2.095, -13.458], [2.082, 2.098, -11.956], [6.254, 2.099, -11.957], [2.081, 6.274, -11.956], [6.255, 6.274, -11.957], [8.348, 6.267, -10.268], [8.348, 2.092, -10.269], [4.172, 6.267, -10.266], [4.172, 2.092, -10.266], [0.003, 8.356, -8.674], [0.003, 4.18, -8.674], [4.179, 8.356, -8.672], [4.178, 4.18, -8.672], [6.266, 8.356, -7.292], [6.266, 4.181, -7.292], [2.09, 0.005, -7.292], [2.09, 4.181, -7.292], [6.264, 6.269, -5.911], [6.264, 2.094, -5.911], [2.088, 6.269, -5.911], [2.088, 2.094, -5.911], [8.351, 6.264, -4.326], [0.0, 2.088, -4.326], [4.176, 6.264, -4.326], [4.176, 2.088, -4.326], [0.0, 0.0, -2.748], [0.0, 4.176, -2.748], [4.176, 0.0, -2.748], [4.176, 4.176, -2.748], [6.264, 8.351, -1.374], [6.264, 4.176, -1.374], [2.088, 0.0, -1.374], [2.088, 4.176, -1.374], [6.264, 6.264, 0.0], [6.264, 2.088, 0.0], [2.088, 6.264, 0.0], [2.088, 2.088, 0.0], [8.351, 6.264, 1.579], [0.0, 2.088, 1.579], [4.176, 6.264, 1.579], [4.176, 2.088, 1.579], [0.0, 0.0, 3.158], [0.0, 4.176, 3.158], [4.176, 0.0, 3.158], [4.176, 4.176, 3.158], [6.264, 8.351, 4.531], [6.264, 4.176, 4.531], [2.088, 0.0, 4.531], [2.088, 4.176, 4.531], [6.262, 6.264, 5.91], [6.262, 2.088, 5.91], [2.086, 6.264, 5.911], [2.086, 2.088, 5.91], [4.174, 2.083, 7.499], [-0.002, 2.083, 7.499], [8.35, 6.26, 7.499], [4.174, 6.26, 7.499], [0.002, 4.172, 9.083], [4.178, -0.004, 9.085], [4.178, 4.172, 9.083], [0.002, -0.004, 9.085], [6.265, 4.164, 10.455], [2.089, -0.012, 10.458], [2.089, 4.164, 10.457], [6.265, 8.34, 10.46], [2.097, 6.25, 11.916], [2.098, 2.074, 11.916], [6.273, 2.077, 11.916], [6.274, 6.247, 11.917], [6.27, 8.335, 13.43], [4.182, 6.244, 13.417], [0.006, 2.069, 13.417], [2.094, 8.335, 13.433], [0.006, 6.244, 13.418], [4.182, 2.069, 13.418], [2.094, 4.159, 13.433], [6.27, 4.159, 13.436], [0.004, -0.018, 15.304], [4.183, 8.332, 15.304], [0.007, 4.156, 15.305], [4.18, 4.157, 15.305], [6.271, 2.067, 15.392], [6.27, 6.246, 15.392], [2.095, 6.244, 15.392], [2.095, 2.068, 15.392], [6.272, 8.333, 17.314], [6.272, 4.157, 17.313], [2.097, 8.333, 17.313], [2.097, 4.157, 17.314], [4.186, 2.068, 17.325], [4.186, 6.244, 17.325], [0.01, 2.068, 17.325], [0.01, 6.243, 17.325], [6.272, 2.067, 19.26], [6.272, 6.243, 19.26], [2.096, 2.067, 19.26], [2.096, 6.243, 19.26], [4.181, 8.333, 19.261], [4.182, 4.157, 19.261], [0.007, 8.332, 19.261], [0.006, 4.157, 19.261], [6.272, 8.334, 21.197], [6.272, 4.158, 21.198], [2.097, 8.334, 21.198], [2.097, 4.158, 21.197], [4.186, 2.069, 21.207], [4.186, 6.244, 21.206], [0.01, 2.069, 21.206], [0.01, 6.244, 21.206]]}, "structure_relaxed_in_r2scan": {"lattice_angstrom": [[8.351, 0.0, 0.0], [0.0, 8.351, 0.0], [0.016, -0.021, 38.435]], "species": ["Pt", "Pt", "Pt", "Pt", "Zr", "Zr", "Zr", "Zr", "Pt", "Pt", "Pt", "Pt", "Pt", "Pt", "Pt", "Pt", "Ga", "Ga", "Ga", "Ga", "Sb", "Sb", "Sb", "Sb", "Ga", "Ga", "Ga", "Ga", "As", "As", "As", "As", "Ga", "Ga", "Ga", "Ga", "Sb", "Sb", "Sb", "Sb", "Ga", "Ga", "Ga", "Ga", "As", "As", "As", "As", "Ga", "Ga", "Ga", "Ga", "Sb", "Sb", "Sb", "Sb", "Ga", "Ga", "Ga", "Ga", "As", "As", "As", "As", "Ga", "Ga", "Ga", "Ga", "Sb", "Sb", "Sb", "Sb", "Ga", "Ga", "Ga", "Ga", "As", "As", "As", "As", "Ga", "Ga", "Ga", "Ga", "Pt", "Pt", "Pt", "Pt", "Pt", "Pt", "Pt", "Pt", "Zr", "Zr", "Zr", "Zr", "Pt", "Pt", "Pt", "Pt", "Pt", "Pt", "Pt", "Pt", "Pt", "Pt", "Pt", "Pt", "Pt", "Pt", "Pt", "Pt", "Zr", "Zr", "Zr", "Zr", "Pt", "Pt", "Pt", "Pt", "Pt", "Pt", "Pt", "Pt"], "cartesian_positions_angstrom": [[6.257, 6.268, -15.388], [2.081, 6.268, -15.388], [2.08, 2.093, -15.388], [6.257, 2.093, -15.388], [4.168, 4.181, -15.267], [4.168, 0.005, -15.267], [8.344, 4.181, -15.267], [8.344, 0.005, -15.267], [6.257, 4.181, -13.425], [2.081, 0.005, -13.425], [2.081, 4.181, -13.425], [6.257, 0.005, -13.425], [4.169, 2.093, -13.444], [4.169, 6.269, -13.444], [8.345, 6.269, -13.443], [8.345, 2.093, -13.443], [2.083, 2.093, -11.919], [6.257, 2.093, -11.919], [2.082, 6.269, -11.919], [6.258, 6.269, -11.919], [8.346, 6.268, -10.285], [8.346, 2.092, -10.285], [4.171, 6.268, -10.284], [4.171, 2.092, -10.284], [-0.001, 8.355, -8.696], [-0.001, 4.18, -8.696], [4.175, 8.355, -8.696], [4.175, 4.18, -8.696], [6.263, 8.355, -7.31], [6.263, 4.179, -7.31], [2.087, 0.003, -7.31], [2.087, 4.179, -7.31], [6.263, 6.266, -5.919], [6.263, 2.091, -5.919], [2.088, 6.266, -5.919], [2.088, 2.091, -5.919], [8.351, 6.264, -4.326], [0.0, 2.088, -4.326], [4.176, 6.264, -4.326], [4.176, 2.088, -4.326], [0.0, 0.0, -2.748], [0.0, 4.176, -2.748], [4.176, 0.0, -2.748], [4.176, 4.176, -2.748], [6.264, 8.351, -1.374], [6.264, 4.176, -1.374], [2.088, 0.0, -1.374], [2.088, 4.176, -1.374], [6.264, 6.264, 0.0], [6.264, 2.088, 0.0], [2.088, 6.264, 0.0], [2.088, 2.088, 0.0], [8.351, 6.264, 1.579], [0.0, 2.088, 1.579], [4.176, 6.264, 1.579], [4.176, 2.088, 1.579], [0.0, 0.0, 3.158], [0.0, 4.176, 3.158], [4.176, 0.0, 3.158], [4.176, 4.176, 3.158], [6.264, 8.351, 4.531], [6.264, 4.176, 4.531], [2.088, 0.0, 4.531], [2.088, 4.176, 4.531], [6.264, 6.263, 5.923], [6.264, 2.087, 5.923], [2.088, 6.263, 5.923], [2.088, 2.087, 5.923], [4.177, 2.083, 7.522], [0.001, 2.083, 7.522], [8.352, 6.259, 7.522], [4.177, 6.259, 7.522], [0.004, 4.17, 9.112], [4.18, -0.005, 9.112], [4.18, 4.17, 9.112], [0.004, -0.005, 9.112], [6.268, 4.166, 10.477], [2.093, -0.01, 10.478], [2.093, 4.166, 10.479], [6.268, 8.341, 10.479], [2.095, 6.252, 11.922], [2.095, 2.075, 11.922], [6.27, 2.077, 11.922], [6.27, 6.25, 11.922], [6.271, 8.338, 13.454], [4.183, 6.25, 13.427], [0.007, 2.074, 13.427], [2.095, 8.338, 13.456], [0.007, 6.25, 13.427], [4.183, 2.074, 13.427], [2.095, 4.162, 13.454], [6.271, 4.162, 13.456], [0.007, -0.015, 15.28], [4.183, 8.337, 15.28], [0.008, 4.162, 15.28], [4.183, 4.161, 15.28], [6.271, 2.073, 15.402], [6.271, 6.25, 15.402], [2.095, 6.248, 15.402], [2.095, 2.074, 15.402], [6.272, 8.336, 17.303], [6.272, 4.16, 17.302], [2.096, 8.336, 17.302], [2.096, 4.16, 17.302], [4.184, 2.073, 17.305], [4.184, 6.248, 17.305], [0.008, 2.073, 17.305], [0.008, 6.248, 17.305], [6.272, 2.072, 19.228], [6.272, 6.248, 19.228], [2.096, 2.072, 19.228], [2.096, 6.248, 19.228], [4.184, 8.336, 19.229], [4.184, 4.16, 19.229], [0.008, 8.336, 19.229], [0.008, 4.16, 19.229], [6.272, 8.335, 21.148], [6.272, 4.16, 21.148], [2.096, 8.335, 21.148], [2.096, 4.16, 21.148], [4.184, 2.072, 21.153], [4.184, 6.248, 21.153], [0.009, 2.072, 21.153], [0.009, 6.248, 21.153]]}}, {"contact_face": "(100)", "contact_strains_percent": [3.8, 3.8], "area_angstrom2": 87.2, "formula": "As20Ga48Pt55Sb20Zr15", "electron_barrier_eV": 0.26, "hole_barrier_eV": 0.15, "interface_energy_J_per_m2": 0.58, "k_mesh": [4, 4, 1], "largest_force_eV_per_angstrom": 0.093, "relaxation_settled": true, "thickest_mixed_layer_angstrom": 2.8, "contact_atoms": 70, "contact_atoms_over_3.6_angstrom_from_the_semiconductors": 35, "structure_from_the_learned_potential": {"lattice_angstrom": [[4.176, 8.351, 0.0], [-8.351, 4.176, 0.0], [-0.112, -3.899, 38.769]], "species": ["Pt", "Pt", "Pt", "Pt", "Pt", "Zr", "Zr", "Zr", "Zr", "Zr", "Pt", "Pt", "Pt", "Pt", "Ga", "Pt", "Pt", "Ga", "Ga", "Ga", "Ga", "Pt", "Pt", "Pt", "Ga", "Sb", "Sb", "Pt", "Sb", "Sb", "Sb", "Ga", "Ga", "Ga", "Ga", "Ga", "As", "As", "As", "As", "As", "Ga", "Ga", "Ga", "Ga", "Ga", "Sb", "Sb", "Sb", "Sb", "Sb", "Ga", "Ga", "Ga", "Ga", "Ga", "As", "As", "As", "As", "As", "Ga", "Ga", "Ga", "Ga", "Ga", "Sb", "Sb", "Sb", "Sb", "Sb", "Ga", "Ga", "Ga", "Ga", "Ga", "As", "As", "As", "As", "As", "Ga", "Ga", "Ga", "Ga", "Ga", "Sb", "Sb", "Sb", "Sb", "Sb", "Ga", "Ga", "Ga", "Ga", "Ga", "As", "As", "As", "As", "As", "Ga", "Ga", "Ga", "Ga", "Ga", "Ga", "Pt", "Ga", "Pt", "Pt", "Pt", "Pt", "Pt", "Pt", "Pt", "Pt", "Pt", "Zr", "Zr", "Pt", "Zr", "Zr", "Pt", "Zr", "Pt", "Pt", "Pt", "Pt", "Pt", "Pt", "Pt", "Pt", "Pt", "Pt", "Pt", "Pt", "Pt", "Pt", "Pt", "Pt", "Pt", "Pt", "Zr", "Zr", "Zr", "Zr", "Zr", "Pt", "Pt", "Pt", "Pt", "Pt", "Pt", "Pt", "Pt", "Pt", "Pt"], "cartesian_positions_angstrom": [[0.238, 6.364, -15.508], [-3.094, 3.981, -15.236], [-0.638, 0.485, -15.177], [-5.7, 7.238, -15.155], [-2.178, 9.683, -15.158], [-0.155, 3.496, -15.173], [0.589, 9.19, -15.149], [-6.075, 4.336, -15.042], [-5.308, 10.147, -15.044], [-2.551, 6.792, -15.03], [-1.879, 2.22, -13.41], [-3.916, 8.463, -13.317], [-4.646, 2.762, -13.297], [-3.398, 11.183, -13.102], [0.29, 6.384, -13.151], [-4.571, 5.82, -13.013], [-7.55, 5.789, -12.92], [-2.388, 4.548, -12.847], [2.884, 8.283, -12.711], [-6.294, 7.897, -12.655], [-1.73, 9.14, -12.43], [-1.826, 6.662, -11.831], [2.38, 5.999, -11.808], [0.614, 8.523, -11.631], [-5.93, 4.242, -11.603], [-2.515, 2.478, -10.81], [-3.99, 6.244, -10.299], [-0.981, 10.555, -10.318], [0.348, 1.993, -10.238], [-3.77, 10.428, -10.165], [0.226, 6.223, -10.186], [-0.113, 8.63, -8.849], [-4.332, 4.025, -8.777], [-4.175, 8.316, -8.643], [0.053, 4.088, -8.593], [-4.171, 12.479, -8.568], [-6.273, 4.198, -7.207], [2.12, 4.202, -7.244], [2.012, 8.415, -7.369], [-2.137, 4.128, -7.362], [-2.081, 8.304, -7.291], [-2.086, 10.41, -5.906], [-6.259, 6.279, -5.876], [2.076, 6.342, -5.932], [-2.085, 2.088, -5.928], [-2.084, 6.216, -5.935], [-4.176, 2.088, -4.326], [-4.176, 6.264, -4.326], [-4.176, 10.439, -4.326], [0.0, 2.088, -4.326], [0.0, 6.264, -4.326], [-4.176, 4.176, -2.748], [-4.176, 8.351, -2.748], [0.0, 0.0, -2.748], [0.0, 4.176, -2.748], [0.0, 8.351, -2.748], [-6.264, 4.176, -1.374], [2.088, 4.176, -1.374], [2.088, 8.351, -1.374], [-2.088, 4.176, -1.374], [-2.088, 8.351, -1.374], [-2.088, 10.439, 0.0], [-6.264, 6.264, 0.0], [2.088, 6.264, 0.0], [-2.088, 2.088, 0.0], [-2.088, 6.264, 0.0], [-4.176, 2.088, 1.579], [-4.176, 6.264, 1.579], [-4.176, 10.439, 1.579], [0.0, 2.088, 1.579], [0.0, 6.264, 1.579], [-4.176, 4.176, 3.158], [-4.176, 8.351, 3.158], [0.0, 0.0, 3.158], [0.0, 4.176, 3.158], [0.0, 8.351, 3.158], [-6.264, 4.176, 4.531], [2.088, 4.176, 4.531], [2.088, 8.351, 4.531], [-2.088, 4.176, 4.531], [-2.088, 8.351, 4.531], [-2.119, 10.459, 5.9], [-6.294, 6.26, 5.905], [2.1, 6.261, 5.905], [-2.087, 2.098, 5.935], [-2.06, 6.243, 5.907], [-4.179, 6.226, 7.428], [-4.219, 2.124, 7.466], [0.038, 6.222, 7.511], [-4.189, 10.463, 7.527], [0.006, 2.061, 7.569], [-4.061, 8.298, 8.98], [-0.031, 8.366, 8.992], [-4.202, 4.203, 9.094], [0.079, 4.16, 9.177], [4.119, 8.328, 9.219], [1.935, 8.791, 10.38], [-2.051, 8.143, 10.392], [-6.024, 8.132, 10.453], [-2.104, 4.303, 10.46], [-6.288, 4.033, 10.563], [-1.922, 10.193, 11.693], [-2.632, 2.544, 12.064], [-2.178, 6.128, 12.102], [-5.414, 6.38, 12.166], [-5.101, 9.328, 12.39], [0.976, 8.073, 12.45], [-6.361, 4.286, 13.118], [0.438, 1.962, 13.362], [-0.349, 10.031, 13.628], [-3.696, 7.391, 13.728], [-3.781, 4.533, 13.778], [-3.268, 10.232, 13.798], [-0.716, 7.013, 13.885], [-1.04, 4.157, 13.897], [-1.726, 1.202, 13.997], [1.805, 3.866, 14.025], [2.219, 6.684, 14.069], [-5.304, 6.138, 15.642], [-4.308, 12.103, 15.697], [-5.729, 3.296, 15.698], [-1.971, 8.714, 15.744], [-2.797, 2.948, 15.786], [-2.391, 5.845, 15.829], [0.473, 5.437, 15.861], [0.866, 8.342, 15.879], [-4.818, 9.134, 15.871], [0.136, 2.443, 15.926], [2.255, 6.686, 17.734], [-0.33, 10.009, 17.736], [-6.934, 4.978, 17.744], [-1.171, 4.161, 17.818], [-3.661, 7.466, 17.749], [-3.185, 10.439, 17.737], [-1.554, 1.216, 17.768], [-4.078, 4.564, 17.727], [1.814, 3.725, 17.77], [-0.766, 7.076, 17.795], [-4.854, 9.186, 19.688], [0.919, 8.305, 19.692], [-5.697, 3.301, 19.703], [0.134, 2.472, 19.722], [-2.439, 5.84, 19.728], [3.873, 7.904, 19.683], [-2.854, 2.887, 19.691], [-5.276, 6.237, 19.708], [0.565, 5.424, 19.684], [-1.98, 8.747, 19.724], [2.202, 6.659, 21.69], [-0.307, 10.015, 21.692], [-6.909, 4.931, 21.612], [-1.19, 4.192, 21.603], [-3.652, 7.496, 21.719], [-3.227, 10.44, 21.689], [-1.604, 1.191, 21.591], [-4.055, 4.573, 21.757], [1.858, 3.786, 21.611], [-0.724, 7.061, 21.685]]}, "structure_relaxed_in_r2scan": {"lattice_angstrom": [[4.176, 8.351, 0.0], [-8.351, 4.176, 0.0], [-0.11, -3.898, 38.707]], "species": ["Pt", "Pt", "Pt", "Pt", "Pt", "Zr", "Zr", "Zr", "Zr", "Zr", "Pt", "Pt", "Pt", "Pt", "Ga", "Pt", "Pt", "Ga", "Ga", "Ga", "Ga", "Pt", "Pt", "Pt", "Ga", "Sb", "Sb", "Pt", "Sb", "Sb", "Sb", "Ga", "Ga", "Ga", "Ga", "Ga", "As", "As", "As", "As", "As", "Ga", "Ga", "Ga", "Ga", "Ga", "Sb", "Sb", "Sb", "Sb", "Sb", "Ga", "Ga", "Ga", "Ga", "Ga", "As", "As", "As", "As", "As", "Ga", "Ga", "Ga", "Ga", "Ga", "Sb", "Sb", "Sb", "Sb", "Sb", "Ga", "Ga", "Ga", "Ga", "Ga", "As", "As", "As", "As", "As", "Ga", "Ga", "Ga", "Ga", "Ga", "Sb", "Sb", "Sb", "Sb", "Sb", "Ga", "Ga", "Ga", "Ga", "Ga", "As", "As", "As", "As", "As", "Ga", "Ga", "Ga", "Ga", "Ga", "Ga", "Pt", "Ga", "Pt", "Pt", "Pt", "Pt", "Pt", "Pt", "Pt", "Pt", "Pt", "Zr", "Zr", "Pt", "Zr", "Zr", "Pt", "Zr", "Pt", "Pt", "Pt", "Pt", "Pt", "Pt", "Pt", "Pt", "Pt", "Pt", "Pt", "Pt", "Pt", "Pt", "Pt", "Pt", "Pt", "Pt", "Zr", "Zr", "Zr", "Zr", "Zr", "Pt", "Pt", "Pt", "Pt", "Pt", "Pt", "Pt", "Pt", "Pt", "Pt"], "cartesian_positions_angstrom": [[0.236, 6.36, -15.461], [-3.109, 3.979, -15.257], [-0.632, 0.476, -15.208], [-5.716, 7.213, -15.142], [-2.19, 9.691, -15.183], [-0.156, 3.5, -15.156], [0.576, 9.159, -15.096], [-6.065, 4.332, -15.05], [-5.303, 10.174, -15.04], [-2.552, 6.761, -14.973], [-1.887, 2.224, -13.448], [-3.926, 8.484, -13.362], [-4.679, 2.756, -13.336], [-3.365, 11.19, -13.089], [0.259, 6.363, -13.109], [-4.65, 5.91, -12.888], [-7.54, 5.853, -12.973], [-2.496, 4.521, -12.856], [2.88, 8.273, -12.766], [-6.324, 7.975, -12.662], [-1.748, 9.098, -12.408], [-1.858, 6.611, -11.825], [2.364, 6.04, -11.776], [0.613, 8.526, -11.693], [-5.924, 4.213, -11.605], [-2.467, 2.454, -10.808], [-3.932, 6.237, -10.225], [-0.904, 10.538, -10.357], [0.355, 1.983, -10.252], [-3.746, 10.415, -10.176], [0.214, 6.245, -10.147], [-0.115, 8.632, -8.839], [-4.371, 3.992, -8.767], [-4.172, 8.335, -8.628], [0.054, 4.081, -8.596], [-4.155, 12.455, -8.571], [-6.277, 4.196, -7.181], [2.118, 4.21, -7.24], [2.016, 8.415, -7.373], [-2.154, 4.115, -7.369], [-2.077, 8.304, -7.272], [-2.088, 10.408, -5.895], [-6.26, 6.286, -5.867], [2.078, 6.345, -5.925], [-2.082, 2.083, -5.922], [-2.082, 6.203, -5.935], [-4.176, 2.088, -4.326], [-4.176, 6.264, -4.326], [-4.176, 10.439, -4.326], [0.0, 2.088, -4.326], [0.0, 6.264, -4.326], [-4.176, 4.176, -2.748], [-4.176, 8.351, -2.748], [0.0, 0.0, -2.748], [0.0, 4.176, -2.748], [0.0, 8.351, -2.748], [-6.264, 4.176, -1.374], [2.088, 4.176, -1.374], [2.088, 8.351, -1.374], [-2.088, 4.176, -1.374], [-2.088, 8.351, -1.374], [-2.088, 10.439, 0.0], [-6.264, 6.264, 0.0], [2.088, 6.264, 0.0], [-2.088, 2.088, 0.0], [-2.088, 6.264, 0.0], [-4.176, 2.088, 1.579], [-4.176, 6.264, 1.579], [-4.176, 10.439, 1.579], [0.0, 2.088, 1.579], [0.0, 6.264, 1.579], [-4.176, 4.176, 3.158], [-4.176, 8.351, 3.158], [0.0, 0.0, 3.158], [0.0, 4.176, 3.158], [0.0, 8.351, 3.158], [-6.264, 4.176, 4.531], [2.088, 4.176, 4.531], [2.088, 8.351, 4.531], [-2.088, 4.176, 4.531], [-2.088, 8.351, 4.531], [-2.12, 10.463, 5.899], [-6.293, 6.261, 5.911], [2.106, 6.26, 5.911], [-2.078, 2.098, 5.94], [-2.049, 6.239, 5.905], [-4.167, 6.227, 7.416], [-4.218, 2.136, 7.454], [0.043, 6.216, 7.511], [-4.179, 10.479, 7.531], [0.009, 2.068, 7.579], [-4.044, 8.302, 8.952], [-0.052, 8.373, 8.96], [-4.197, 4.21, 9.09], [0.085, 4.165, 9.191], [4.132, 8.345, 9.234], [1.918, 8.808, 10.352], [-2.049, 8.172, 10.384], [-5.994, 8.131, 10.438], [-2.116, 4.321, 10.484], [-6.255, 4.049, 10.567], [-1.912, 10.202, 11.744], [-2.596, 2.512, 12.046], [-2.182, 6.176, 12.11], [-5.438, 6.394, 12.161], [-5.09, 9.334, 12.403], [0.997, 8.014, 12.414], [-6.385, 4.298, 13.135], [0.421, 1.984, 13.397], [-0.316, 9.961, 13.708], [-3.724, 7.4, 13.78], [-3.8, 4.496, 13.802], [-3.262, 10.247, 13.839], [-0.71, 7.03, 13.902], [-1.046, 4.182, 13.938], [-1.733, 1.173, 13.996], [1.816, 3.859, 14.059], [2.223, 6.672, 14.075], [-5.318, 6.108, 15.64], [-4.345, 12.106, 15.713], [-5.75, 3.283, 15.732], [-1.976, 8.708, 15.737], [-2.807, 2.922, 15.768], [-2.39, 5.843, 15.844], [0.483, 5.437, 15.846], [0.882, 8.334, 15.907], [-4.832, 9.132, 15.901], [0.116, 2.457, 15.941], [2.261, 6.691, 17.738], [-0.339, 10.009, 17.742], [-6.934, 4.978, 17.749], [-1.182, 4.158, 17.806], [-3.666, 7.452, 17.746], [-3.196, 10.426, 17.754], [-1.56, 1.215, 17.764], [-4.078, 4.555, 17.724], [1.803, 3.718, 17.759], [-0.77, 7.078, 17.797], [-4.868, 9.165, 19.659], [0.924, 8.316, 19.671], [-5.714, 3.306, 19.682], [0.126, 2.468, 19.682], [-2.438, 5.834, 19.707], [3.876, 7.904, 19.662], [-2.849, 2.887, 19.669], [-5.286, 6.232, 19.68], [0.55, 5.413, 19.654], [-1.981, 8.742, 19.694], [2.207, 6.655, 21.623], [-0.324, 10.027, 21.64], [-6.919, 4.949, 21.578], [-1.186, 4.164, 21.564], [-3.645, 7.487, 21.662], [-3.241, 10.427, 21.626], [-1.592, 1.207, 21.554], [-4.073, 4.567, 21.701], [1.828, 3.767, 21.558], [-0.711, 7.062, 21.634]]}}, {"contact_face": "(110)", "contact_strains_percent": [3.8, -2.1], "area_angstrom2": 69.7, "formula": "As16Ga37Pt39Sb17Zr12", "electron_barrier_eV": 0.21, "hole_barrier_eV": 0.2, "interface_energy_J_per_m2": 0.9, "k_mesh": [4, 2, 1], "largest_force_eV_per_angstrom": 0.079, "relaxation_settled": true, "thickest_mixed_layer_angstrom": 1.9, "contact_atoms": 51, "contact_atoms_over_3.6_angstrom_from_the_semiconductors": 27, "structure_from_the_learned_potential": {"lattice_angstrom": [[4.176, 4.176, 0.0], [-8.351, 8.351, 0.0], [-4.272, 3.718, 37.587]], "species": ["Pt", "Pt", "Pt", "Pt", "Pt", "Pt", "Pt", "Pt", "Pt", "Zr", "Zr", "Zr", "Ga", "Ga", "Ga", "Ga", "Pt", "Pt", "Ga", "Pt", "Sb", "Sb", "Sb", "Sb", "Ga", "Ga", "Ga", "Ga", "As", "As", "As", "As", "Ga", "Ga", "Ga", "Ga", "Sb", "Sb", "Sb", "Sb", "Ga", "Ga", "Ga", "Ga", "As", "As", "As", "As", "Ga", "Ga", "Ga", "Ga", "Sb", "Sb", "Sb", "Sb", "Ga", "Ga", "Ga", "Ga", "As", "As", "As", "As", "Ga", "Ga", "Ga", "Ga", "Sb", "Sb", "Sb", "Sb", "Ga", "Ga", "Ga", "Ga", "As", "As", "As", "As", "Ga", "Ga", "Sb", "Ga", "Ga", "Pt", "Pt", "Pt", "Pt", "Pt", "Pt", "Zr", "Zr", "Zr", "Pt", "Pt", "Pt", "Pt", "Pt", "Pt", "Pt", "Pt", "Pt", "Pt", "Pt", "Pt", "Zr", "Zr", "Zr", "Pt", "Pt", "Pt", "Pt", "Pt", "Pt", "Pt", "Pt", "Pt", "Zr", "Zr", "Zr"], "cartesian_positions_angstrom": [[0.738, 6.105, -15.597], [-4.131, 6.833, -15.615], [-2.064, 8.874, -15.608], [-4.898, 11.607, -15.588], [-6.884, 9.652, -15.588], [-1.249, 4.095, -15.551], [-3.711, 4.457, -14.239], [-6.596, 7.171, -14.18], [-0.946, 1.582, -14.133], [1.087, 3.76, -14.055], [-4.348, 8.99, -14.002], [-1.858, 6.613, -13.99], [-4.659, 11.594, -12.943], [-7.004, 9.354, -12.945], [-1.66, 3.761, -12.899], [-1.387, 9.528, -12.903], [0.641, 6.309, -12.852], [-3.003, 7.865, -11.91], [2.43, 5.024, -11.542], [0.082, 4.259, -11.15], [-0.846, 6.688, -10.694], [0.502, 1.779, -10.462], [-3.649, 10.397, -10.372], [-4.791, 6.406, -10.345], [-4.238, 4.246, -8.8], [0.003, 4.221, -8.721], [-4.198, 8.417, -8.647], [-4.083, 12.406, -8.585], [-2.089, 8.326, -7.298], [-6.222, 8.381, -7.19], [2.088, 4.189, -7.322], [-2.116, 4.175, -7.389], [-2.091, 6.243, -5.925], [-6.256, 6.242, -5.896], [-6.267, 10.484, -5.882], [2.087, 6.285, -5.934], [0.0, 6.264, -4.326], [-4.176, 6.264, -4.326], [-4.176, 10.439, -4.326], [0.0, 2.088, -4.326], [-4.176, 4.176, -2.748], [-4.176, 8.351, -2.748], [0.0, 0.0, -2.748], [0.0, 4.176, -2.748], [-2.088, 8.351, -1.374], [-6.264, 8.351, -1.374], [2.088, 4.176, -1.374], [-2.088, 4.176, -1.374], [-2.088, 6.264, 0.0], [-6.264, 6.264, 0.0], [-6.264, 10.439, 0.0], [2.088, 6.264, 0.0], [0.0, 6.264, 1.579], [-4.176, 6.264, 1.579], [-4.176, 10.439, 1.579], [0.0, 2.088, 1.579], [-4.176, 4.176, 3.158], [-4.176, 8.351, 3.158], [0.0, 0.0, 3.158], [0.0, 4.176, 3.158], [-2.088, 8.351, 4.531], [-6.264, 8.351, 4.531], [2.088, 4.176, 4.531], [-2.088, 4.176, 4.531], [-2.073, 6.245, 5.961], [-6.197, 6.241, 5.877], [-6.317, 10.461, 5.87], [2.048, 6.28, 5.93], [-4.168, 10.446, 7.316], [-0.03, 2.199, 7.5], [-4.169, 6.174, 7.569], [0.007, 6.238, 7.64], [-4.338, 8.408, 8.898], [-8.202, 8.359, 8.842], [0.283, 4.169, 9.274], [-0.205, 8.291, 9.291], [-2.409, 8.509, 10.33], [-6.293, 8.51, 10.331], [2.469, 3.873, 10.349], [-3.349, 3.519, 11.539], [-2.41, 10.622, 11.58], [-1.588, 1.693, 11.712], [-0.49, 4.52, 12.028], [-5.958, 10.264, 12.226], [-3.14, 7.403, 12.41], [-2.808, 5.042, 13.424], [-0.644, 7.064, 13.456], [-5.544, 7.652, 13.51], [0.031, 2.248, 13.489], [-3.68, 9.847, 13.513], [1.985, 4.299, 13.584], [-8.052, 8.092, 14.827], [-5.299, 5.306, 14.835], [-2.448, 2.542, 14.896], [-6.006, 10.135, 14.958], [-3.133, 7.422, 14.969], [-0.414, 4.632, 15.006], [-2.853, 4.974, 16.306], [-0.724, 7.071, 16.324], [-0.055, 2.168, 16.328], [-5.614, 7.734, 16.348], [2.052, 4.266, 16.358], [-3.53, 9.838, 16.345], [-5.266, 5.318, 17.728], [-8.049, 8.089, 17.714], [-2.488, 2.537, 17.722], [-3.174, 7.409, 17.748], [-5.969, 10.177, 17.755], [-0.402, 4.616, 17.752], [-0.742, 7.062, 19.16], [-3.519, 9.843, 19.179], [2.05, 4.283, 19.167], [-2.838, 4.963, 19.157], [-5.615, 7.74, 19.179], [-0.065, 2.17, 19.158], [-3.18, 7.403, 20.594], [-5.967, 10.184, 20.602], [-0.41, 4.607, 20.6], [-5.265, 5.307, 20.628], [-8.025, 8.088, 20.56], [-2.512, 2.554, 20.582]]}, "structure_relaxed_in_r2scan": {"lattice_angstrom": [[4.176, 4.176, 0.0], [-8.351, 8.351, 0.0], [-4.268, 3.695, 37.58]], "species": ["Pt", "Pt", "Pt", "Pt", "Pt", "Pt", "Pt", "Pt", "Pt", "Zr", "Zr", "Zr", "Ga", "Ga", "Ga", "Ga", "Pt", "Pt", "Ga", "Pt", "Sb", "Sb", "Sb", "Sb", "Ga", "Ga", "Ga", "Ga", "As", "As", "As", "As", "Ga", "Ga", "Ga", "Ga", "Sb", "Sb", "Sb", "Sb", "Ga", "Ga", "Ga", "Ga", "As", "As", "As", "As", "Ga", "Ga", "Ga", "Ga", "Sb", "Sb", "Sb", "Sb", "Ga", "Ga", "Ga", "Ga", "As", "As", "As", "As", "Ga", "Ga", "Ga", "Ga", "Sb", "Sb", "Sb", "Sb", "Ga", "Ga", "Ga", "Ga", "As", "As", "As", "As", "Ga", "Ga", "Sb", "Ga", "Ga", "Pt", "Pt", "Pt", "Pt", "Pt", "Pt", "Zr", "Zr", "Zr", "Pt", "Pt", "Pt", "Pt", "Pt", "Pt", "Pt", "Pt", "Pt", "Pt", "Pt", "Pt", "Zr", "Zr", "Zr", "Pt", "Pt", "Pt", "Pt", "Pt", "Pt", "Pt", "Pt", "Pt", "Zr", "Zr", "Zr"], "cartesian_positions_angstrom": [[0.749, 6.109, -15.597], [-4.117, 6.861, -15.604], [-2.053, 8.916, -15.623], [-4.903, 11.646, -15.646], [-6.884, 9.654, -15.625], [-1.265, 4.118, -15.574], [-3.724, 4.46, -14.227], [-6.591, 7.196, -14.193], [-0.924, 1.582, -14.163], [1.082, 3.773, -14.046], [-4.317, 9.032, -13.971], [-1.86, 6.673, -13.953], [-4.641, 11.685, -13.059], [-6.959, 9.387, -12.949], [-1.645, 3.727, -12.957], [-1.382, 9.569, -12.891], [0.601, 6.312, -12.836], [-3.02, 7.91, -11.887], [2.416, 4.927, -11.578], [0.07, 4.233, -11.165], [-0.872, 6.632, -10.635], [0.417, 1.729, -10.51], [-3.622, 10.415, -10.299], [-4.824, 6.392, -10.289], [-4.229, 4.223, -8.787], [-0.026, 4.298, -8.738], [-4.155, 8.422, -8.618], [-4.062, 12.43, -8.555], [-2.063, 8.296, -7.264], [-6.206, 8.375, -7.176], [2.082, 4.192, -7.334], [-2.119, 4.167, -7.366], [-2.088, 6.223, -5.912], [-6.253, 6.224, -5.896], [-6.267, 10.49, -5.884], [2.082, 6.277, -5.93], [0.0, 6.264, -4.326], [-4.176, 6.264, -4.326], [-4.176, 10.439, -4.326], [0.0, 2.088, -4.326], [-4.176, 4.176, -2.748], [-4.176, 8.351, -2.748], [0.0, 0.0, -2.748], [0.0, 4.176, -2.748], [-2.088, 8.351, -1.374], [-6.264, 8.351, -1.374], [2.088, 4.176, -1.374], [-2.088, 4.176, -1.374], [-2.088, 6.264, 0.0], [-6.264, 6.264, 0.0], [-6.264, 10.439, 0.0], [2.088, 6.264, 0.0], [0.0, 6.264, 1.579], [-4.176, 6.264, 1.579], [-4.176, 10.439, 1.579], [0.0, 2.088, 1.579], [-4.176, 4.176, 3.158], [-4.176, 8.351, 3.158], [0.0, 0.0, 3.158], [0.0, 4.176, 3.158], [-2.088, 8.351, 4.531], [-6.264, 8.351, 4.531], [2.088, 4.176, 4.531], [-2.088, 4.176, 4.531], [-2.078, 6.244, 5.966], [-6.199, 6.238, 5.879], [-6.314, 10.464, 5.87], [2.043, 6.279, 5.929], [-4.173, 10.448, 7.307], [-0.037, 2.203, 7.486], [-4.174, 6.169, 7.567], [0.001, 6.245, 7.624], [-4.336, 8.407, 8.879], [-8.22, 8.363, 8.828], [0.291, 4.173, 9.24], [-0.207, 8.289, 9.28], [-2.405, 8.54, 10.319], [-6.301, 8.513, 10.298], [2.439, 3.879, 10.355], [-3.348, 3.475, 11.52], [-2.389, 10.648, 11.6], [-1.582, 1.701, 11.731], [-0.57, 4.508, 11.968], [-5.98, 10.218, 12.189], [-3.098, 7.448, 12.409], [-2.818, 5.069, 13.385], [-0.637, 7.084, 13.486], [-5.543, 7.667, 13.534], [0.077, 2.27, 13.486], [-3.688, 9.848, 13.514], [2.039, 4.272, 13.581], [-8.039, 8.114, 14.822], [-5.306, 5.298, 14.84], [-2.431, 2.542, 14.876], [-5.982, 10.15, 14.982], [-3.159, 7.4, 14.972], [-0.389, 4.643, 15.015], [-2.85, 4.971, 16.309], [-0.722, 7.076, 16.323], [-0.062, 2.167, 16.331], [-5.609, 7.733, 16.371], [2.054, 4.276, 16.364], [-3.514, 9.849, 16.346], [-5.259, 5.318, 17.728], [-8.044, 8.095, 17.718], [-2.48, 2.544, 17.71], [-3.167, 7.41, 17.744], [-5.961, 10.181, 17.751], [-0.399, 4.62, 17.738], [-0.732, 7.057, 19.149], [-3.516, 9.848, 19.17], [2.053, 4.284, 19.158], [-2.83, 4.968, 19.151], [-5.623, 7.749, 19.179], [-0.05, 2.175, 19.154], [-3.181, 7.404, 20.579], [-5.956, 10.192, 20.614], [-0.397, 4.603, 20.597], [-5.26, 5.313, 20.62], [-8.023, 8.08, 20.571], [-2.507, 2.552, 20.571]]}}, {"contact_face": "(111)", "contact_strains_percent": [3.8, -0.1], "area_angstrom2": 87.2, "formula": "As17Ga40Pt54Sb21Zr16", "electron_barrier_eV": 0.14, "hole_barrier_eV": 0.27, "interface_energy_J_per_m2": 1.09, "rough_electron_barriers_at_the_semiconductors_upper_and_lower_faces_from_the_field_in_its_middle_eV": [0.21, 0.07], "depth_of_the_deepest_atom_whose_bonding_differs_from_the_bulks_angstrom": 4.5, "k_mesh": [6, 2, 1], "largest_force_eV_per_angstrom": 0.09, "relaxation_settled": true, "thickest_mixed_layer_angstrom": 2.2, "contact_atoms": 70, "contact_atoms_over_3.6_angstrom_from_the_semiconductors": 39, "structure_from_the_learned_potential": {"lattice_angstrom": [[4.176, 4.176, 0.0], [-12.527, 8.351, 0.0], [4.693, -3.223, 36.055]], "species": ["Zr", "Zr", "Zr", "Pt", "Pt", "Pt", "Pt", "Pt", "Pt", "Pt", "Pt", "Pt", "Ga", "Ga", "Pt", "Ga", "Pt", "Zr", "Pt", "Pt", "Pt", "Ga", "Pt", "Pt", "Pt", "Pt", "Sb", "Ga", "Sb", "Sb", "Sb", "Sb", "Ga", "Ga", "Ga", "Ga", "Ga", "As", "As", "As", "As", "As", "Ga", "Ga", "Ga", "Ga", "Ga", "Sb", "Sb", "Sb", "Sb", "Sb", "Ga", "Ga", "Ga", "Ga", "Ga", "As", "As", "As", "As", "As", "Ga", "Ga", "Ga", "Ga", "Ga", "Sb", "Sb", "Sb", "Sb", "Sb", "Ga", "Ga", "Ga", "Ga", "Ga", "As", "As", "As", "As", "As", "Ga", "Ga", "Ga", "Ga", "Ga", "Sb", "Sb", "Sb", "Sb", "Sb", "Ga", "Sb", "Ga", "Ga", "Ga", "Ga", "As", "As", "Pt", "Zr", "Pt", "Pt", "Pt", "Pt", "Pt", "Pt", "Zr", "Pt", "Pt", "Zr", "Pt", "Pt", "Pt", "Pt", "Pt", "Pt", "Pt", "Pt", "Pt", "Zr", "Zr", "Zr", "Pt", "Pt", "Pt", "Pt", "Pt", "Pt", "Zr", "Zr", "Zr", "Pt", "Pt", "Pt", "Pt", "Pt", "Pt", "Pt", "Pt", "Pt", "Zr", "Zr", "Zr", "Pt", "Pt", "Pt"], "cartesian_positions_angstrom": [[-7.955, 8.855, -15.239], [-2.434, 7.414, -15.19], [-0.963, 1.934, -15.131], [-8.593, 11.683, -15.233], [1.116, 4.04, -15.242], [-5.223, 8.188, -15.172], [-7.295, 6.037, -15.201], [-3.781, 2.633, -15.172], [-10.003, 6.768, -15.155], [-1.62, 4.731, -15.187], [-10.649, 9.6, -15.108], [-4.455, 5.325, -15.172], [2.325, 3.192, -13.117], [-6.018, 5.244, -13.097], [-4.044, 7.016, -12.92], [-10.084, 8.055, -12.956], [-7.907, 10.399, -12.861], [-3.078, 4.24, -12.95], [1.548, 5.654, -12.899], [-0.41, 3.477, -12.869], [0.139, 0.736, -12.85], [-6.23, 8.338, -12.762], [-8.485, 5.816, -12.648], [-1.226, 6.339, -12.757], [-8.195, 8.178, -11.146], [-4.878, 4.629, -10.892], [-2.988, 6.62, -10.574], [-6.86, 6.101, -10.586], [0.386, 2.116, -10.555], [0.452, 6.281, -10.539], [-9.108, 10.57, -10.4], [-5.589, 10.239, -10.32], [-4.056, 8.502, -8.77], [0.005, 4.205, -8.81], [-0.008, 0.089, -8.739], [-8.328, 8.328, -8.654], [-4.184, 4.25, -8.57], [-10.442, 8.324, -7.315], [-2.082, 8.368, -7.205], [-6.209, 8.298, -7.311], [2.076, 4.21, -7.337], [-2.053, 4.201, -7.341], [-6.266, 10.402, -5.919], [-2.086, 6.259, -5.892], [-6.265, 6.285, -5.872], [-10.439, 10.446, -5.932], [-2.089, 2.1, -5.924], [-8.351, 6.264, -4.326], [0.0, 6.264, -4.326], [-4.176, 6.264, -4.326], [-8.351, 10.439, -4.326], [0.0, 2.088, -4.326], [-8.351, 8.351, -2.748], [-4.176, 4.176, -2.748], [-4.176, 8.351, -2.748], [0.0, 0.0, -2.748], [0.0, 4.176, -2.748], [-10.439, 8.351, -1.374], [-2.088, 8.351, -1.374], [-6.264, 8.351, -1.374], [2.088, 4.176, -1.374], [-2.088, 4.176, -1.374], [-6.264, 10.439, 0.0], [-2.088, 6.264, 0.0], [-6.264, 6.264, 0.0], [-10.439, 10.439, 0.0], [-2.088, 2.088, 0.0], [-8.351, 6.264, 1.579], [0.0, 6.264, 1.579], [-4.176, 6.264, 1.579], [-8.351, 10.439, 1.579], [0.0, 2.088, 1.579], [-8.351, 8.351, 3.158], [-4.176, 4.176, 3.158], [-4.176, 8.351, 3.158], [0.0, 0.0, 3.158], [0.0, 4.176, 3.158], [-10.439, 8.351, 4.531], [-2.088, 8.351, 4.531], [-6.264, 8.351, 4.531], [2.088, 4.176, 4.531], [-2.088, 4.176, 4.531], [-6.35, 10.414, 5.94], [-2.065, 6.289, 5.872], [-6.262, 6.272, 5.868], [-10.339, 10.456, 5.978], [-1.994, 2.088, 5.915], [-4.172, 5.702, 7.316], [-8.388, 6.288, 7.454], [-0.011, 6.502, 7.468], [0.099, 1.976, 7.55], [-8.275, 10.445, 7.792], [-0.085, 4.244, 8.863], [-5.714, 6.77, 9.494], [-11.648, 8.446, 9.364], [-8.546, 8.165, 9.386], [-3.87, 8.763, 9.447], [-1.224, 7.604, 9.605], [-2.342, 4.86, 9.809], [2.241, 4.105, 9.899], [-10.061, 8.217, 11.414], [-7.89, 10.35, 11.693], [-7.222, 7.691, 11.602], [1.141, 5.413, 11.721], [-3.748, 3.964, 11.625], [-0.242, 0.63, 11.641], [-5.085, 9.606, 11.654], [-1.586, 6.184, 11.759], [-0.927, 3.346, 11.715], [1.817, 2.576, 11.719], [-4.389, 6.918, 11.794], [-6.475, 4.839, 11.773], [-7.42, 11.926, 13.922], [-6.741, 9.195, 13.944], [-9.498, 9.817, 13.947], [-2.549, 2.898, 13.986], [-0.491, 4.941, 14.013], [0.206, 2.156, 14.002], [-1.156, 7.781, 14.005], [-6.064, 6.411, 14.011], [-3.924, 8.471, 14.028], [-8.832, 7.06, 13.856], [2.286, 4.257, 13.958], [-3.272, 5.656, 13.986], [-2.775, 7.293, 16.295], [-1.402, 1.702, 16.283], [-8.353, 8.683, 16.26], [-2.096, 4.49, 16.297], [-9.042, 11.46, 16.251], [-7.656, 5.922, 16.28], [-0.003, 6.586, 16.294], [-11.141, 9.37, 16.296], [-5.567, 8.016, 16.308], [-4.872, 5.216, 16.289], [0.698, 3.785, 16.282], [-6.249, 10.792, 16.255], [-3.714, 4.012, 18.569], [1.873, 2.645, 18.572], [-5.075, 9.631, 18.563], [1.145, 5.397, 18.567], [-9.958, 8.224, 18.582], [-4.403, 6.822, 18.591], [-0.938, 3.347, 18.62], [-7.846, 10.31, 18.532], [-6.463, 4.761, 18.629], [-1.643, 6.113, 18.582], [-0.239, 0.548, 18.574], [-7.179, 7.529, 18.582]]}, "structure_relaxed_in_r2scan": {"lattice_angstrom": [[4.176, 4.176, 0.0], [-12.527, 8.351, 0.0], [4.741, -3.255, 36.001]], "species": ["Zr", "Zr", "Zr", "Pt", "Pt", "Pt", "Pt", "Pt", "Pt", "Pt", "Pt", "Pt", "Ga", "Ga", "Pt", "Ga", "Pt", "Zr", "Pt", "Pt", "Pt", "Ga", "Pt", "Pt", "Pt", "Pt", "Sb", "Ga", "Sb", "Sb", "Sb", "Sb", "Ga", "Ga", "Ga", "Ga", "Ga", "As", "As", "As", "As", "As", "Ga", "Ga", "Ga", "Ga", "Ga", "Sb", "Sb", "Sb", "Sb", "Sb", "Ga", "Ga", "Ga", "Ga", "Ga", "As", "As", "As", "As", "As", "Ga", "Ga", "Ga", "Ga", "Ga", "Sb", "Sb", "Sb", "Sb", "Sb", "Ga", "Ga", "Ga", "Ga", "Ga", "As", "As", "As", "As", "As", "Ga", "Ga", "Ga", "Ga", "Ga", "Sb", "Sb", "Sb", "Sb", "Sb", "Ga", "Sb", "Ga", "Ga", "Ga", "Ga", "As", "As", "Pt", "Zr", "Pt", "Pt", "Pt", "Pt", "Pt", "Pt", "Zr", "Pt", "Pt", "Zr", "Pt", "Pt", "Pt", "Pt", "Pt", "Pt", "Pt", "Pt", "Pt", "Zr", "Zr", "Zr", "Pt", "Pt", "Pt", "Pt", "Pt", "Pt", "Zr", "Zr", "Zr", "Pt", "Pt", "Pt", "Pt", "Pt", "Pt", "Pt", "Pt", "Pt", "Zr", "Zr", "Zr", "Pt", "Pt", "Pt"], "cartesian_positions_angstrom": [[-7.954, 8.847, -15.17], [-2.43, 7.431, -15.172], [-1.006, 1.954, -15.105], [-8.634, 11.709, -15.226], [1.097, 4.053, -15.236], [-5.215, 8.21, -15.156], [-7.278, 6.044, -15.179], [-3.792, 2.635, -15.198], [-10.025, 6.8, -15.128], [-1.639, 4.723, -15.215], [-10.691, 9.615, -15.1], [-4.458, 5.324, -15.189], [2.295, 3.25, -13.096], [-5.992, 5.278, -13.087], [-4.009, 7.052, -12.938], [-10.131, 8.06, -12.934], [-7.955, 10.434, -12.865], [-3.099, 4.259, -12.935], [1.475, 5.68, -12.888], [-0.433, 3.495, -12.869], [0.101, 0.766, -12.857], [-6.172, 8.387, -12.708], [-8.424, 5.81, -12.59], [-1.241, 6.348, -12.822], [-8.215, 8.2, -11.236], [-4.797, 4.839, -10.88], [-2.871, 6.653, -10.55], [-6.825, 6.202, -10.485], [0.397, 2.082, -10.536], [0.257, 6.305, -10.518], [-9.121, 10.554, -10.377], [-5.598, 10.222, -10.304], [-3.962, 8.563, -8.786], [0.014, 4.188, -8.77], [0.007, 0.053, -8.703], [-8.308, 8.302, -8.716], [-4.198, 4.26, -8.578], [-10.419, 8.304, -7.313], [-2.058, 8.347, -7.168], [-6.181, 8.294, -7.349], [2.084, 4.194, -7.305], [-2.058, 4.177, -7.328], [-6.266, 10.376, -5.926], [-2.087, 6.234, -5.882], [-6.26, 6.292, -5.877], [-10.437, 10.421, -5.927], [-2.09, 2.092, -5.91], [-8.351, 6.264, -4.326], [0.0, 6.264, -4.326], [-4.176, 6.264, -4.326], [-8.351, 10.439, -4.326], [0.0, 2.088, -4.326], [-8.351, 8.351, -2.748], [-4.176, 4.176, -2.748], [-4.176, 8.351, -2.748], [0.0, 0.0, -2.748], [0.0, 4.176, -2.748], [-10.439, 8.351, -1.374], [-2.088, 8.351, -1.374], [-6.264, 8.351, -1.374], [2.088, 4.176, -1.374], [-2.088, 4.176, -1.374], [-6.264, 10.439, 0.0], [-2.088, 6.264, 0.0], [-6.264, 6.264, 0.0], [-10.439, 10.439, 0.0], [-2.088, 2.088, 0.0], [-8.351, 6.264, 1.579], [0.0, 6.264, 1.579], [-4.176, 6.264, 1.579], [-8.351, 10.439, 1.579], [0.0, 2.088, 1.579], [-8.351, 8.351, 3.158], [-4.176, 4.176, 3.158], [-4.176, 8.351, 3.158], [0.0, 0.0, 3.158], [0.0, 4.176, 3.158], [-10.439, 8.351, 4.531], [-2.088, 8.351, 4.531], [-6.264, 8.351, 4.531], [2.088, 4.176, 4.531], [-2.088, 4.176, 4.531], [-6.34, 10.41, 5.958], [-2.038, 6.292, 5.865], [-6.247, 6.273, 5.879], [-10.351, 10.461, 5.976], [-2.018, 2.079, 5.917], [-4.141, 5.639, 7.288], [-8.386, 6.239, 7.492], [-0.005, 6.556, 7.49], [0.089, 1.969, 7.531], [-8.278, 10.434, 7.803], [-0.068, 4.231, 8.825], [-5.789, 6.704, 9.44], [-11.649, 8.429, 9.328], [-8.582, 8.17, 9.376], [-3.929, 8.66, 9.446], [-1.384, 7.491, 9.607], [-2.341, 4.822, 9.783], [2.208, 4.191, 9.851], [-10.051, 8.265, 11.431], [-7.882, 10.35, 11.686], [-7.259, 7.678, 11.601], [1.142, 5.445, 11.725], [-3.758, 4.02, 11.66], [-0.223, 0.624, 11.617], [-5.103, 9.637, 11.648], [-1.604, 6.164, 11.788], [-0.934, 3.374, 11.744], [1.816, 2.634, 11.685], [-4.433, 6.941, 11.752], [-6.513, 4.825, 11.768], [-7.411, 11.944, 13.912], [-6.733, 9.199, 13.931], [-9.505, 9.834, 13.924], [-2.565, 2.9, 13.997], [-0.488, 4.953, 14.013], [0.21, 2.169, 13.987], [-1.167, 7.783, 13.998], [-6.072, 6.424, 13.997], [-3.936, 8.478, 14.02], [-8.834, 7.077, 13.842], [2.292, 4.276, 13.924], [-3.281, 5.676, 13.958], [-2.767, 7.295, 16.289], [-1.39, 1.712, 16.257], [-8.335, 8.679, 16.226], [-2.087, 4.504, 16.287], [-9.035, 11.46, 16.219], [-7.646, 5.921, 16.26], [0.002, 6.585, 16.286], [-11.125, 9.372, 16.255], [-5.554, 8.003, 16.288], [-4.866, 5.215, 16.274], [0.708, 3.791, 16.256], [-6.239, 10.783, 16.223], [-3.701, 4.004, 18.545], [1.89, 2.641, 18.527], [-5.057, 9.619, 18.524], [1.171, 5.396, 18.524], [-9.937, 8.211, 18.517], [-4.382, 6.805, 18.577], [-0.925, 3.346, 18.604], [-7.831, 10.301, 18.497], [-6.446, 4.749, 18.621], [-1.623, 6.117, 18.572], [-0.213, 0.539, 18.514], [-7.158, 7.514, 18.546]]}}], "notes_on_the_results": {"notes": ["at electron barriers under 0.19 eV the Fermi level is inside r²SCAN's own conduction band, whose electrons may hold the barrier up", "in 3 of its 4 cells the two crystals have mixed, so the interface isn't abrupt: the barrier there is that of the mixed layer found, and not of the contact's own crystal and face, and the interface energy includes the heat of that reaction, as far as this thin cell and short search let it go", "the search could add or remove atoms at the chemical potentials given, as if from a reservoir, and the interface energy includes what that gained; had the two crystals been their only source, with pure elements left over or the alloy's proportions shifted, the same cells would give 1.34 J/m², or less if those elements reacted in turn", "along (001) this ordered alloy is a stack of pure planes, and the search tried only three of each face's four endings, so which parent compound's layer meets the contact, and a surplus of up to a plane, may come from that limit or from only a slight preference"]}, "run_times": ["structure search with the learned potential PET-MAD, 4 runs (121 to 158 atoms): 929 to 1,036 s each on 16 vCPUs (AMD EPYC).", "r²SCAN relaxation in our DFT code, 4 runs (121 to 158 atoms): 162 to 281 s each on 16 vCPUs (AMD EPYC).", "r²SCAN single point in our DFT code (124 atoms): 860 s on 16 vCPUs (AMD EPYC).", "r²SCAN single point in our DFT code, 2 runs (148 to 158 atoms): 154 to 257 s each on 60 vCPUs (AMD EPYC, Intel Xeon).", "r²SCAN single point in our DFT code (121 atoms): 334 s on 16 vCPUs (Intel Xeon)."]}